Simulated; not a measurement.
{"formula": "Ni2GeSi", "space_group": "P2_1/m", "property": "a calculation that gave no result", "of": {"calculation": "a search for hops in a learned potential", "settings": {"ion": "Ni", "by": "interstitial"}}, "method": {"name": "a search for hops in a learned potential, for the crystal as relaxed in r²SCAN", "program": "UPET 0.3.1, and the DFT code"}, "structure": {"cell": {"a": 5.214, "b": 3.381, "c": 5.72, "beta": 90.08}, "sites": [["Ni", "2e", 0.001, 0.25, 0.2977], ["Ni", "2e", 0.5109, 0.25, 0.1806], ["Ge", "2e", 0.6874, 0.25, 0.588], ["Si", "2e", 0.1834, 0.25, 0.9211]], "relaxed_in": "r²SCAN", "starting_structure": "an ordered model of a disordered alloy, made by putting other elements into a structure from the Materials Project or the Crystallography Open Database and relaxing it with the learned potential PET-OMat"}, "ground_state": {"method": "r²SCAN", "program": "dft", "energy_above_hull_meV_per_atom": 33, "magnetic_order": "none"}, "notes_on_the_results": {"notes": ["No barrier is given for interstitial Ni, since the search in the learned potential failed to reach the saddle of a hop that may decide the barrier, and a second search, in PET-OMat, gave no sound path either. So DFT had no sound path to calculate. The search ran in the learned potential PET-MAD, in a supercell of 64 atoms that repeats every 10.3 Å, with the crystal's lattice held. The interstitial and its saddles were then relaxed again in a cell of 320 atoms (15.5 Å), whose energies are given. The interstitial can rest in several forms. Form A is at (0.20, 0.75, 0.09), with 3 Si at 2.15 Å and 1 Ge at 2.18 Å. Form B, which is 0.01 eV lower, is at (0.29, 0.25, 0.59), with 1 Si at 2.15 Å and 3 Ge at 2.20 Å. Energies are counted from the interstitial's lowest form. The interstitial's lowest hops are one from form B to form B, in which 2 atoms move together, by 2.37 and 2.37 Å, with its saddle at 1.61 eV; one from form A to form A, in which 2 atoms move together, by 2.32 and 2.32 Å, at 1.66 eV; one from form B to form A, in which 2 atoms move together, by 2.38 and 2.15 Å, at 1.78 eV; one from form B to form A, in which 2 atoms move together, by 2.32 and 2.25 Å, at 1.79 eV; one from form B to form A, in which 2 atoms move together, by 2.42 and 2.37 Å, at 1.91 eV. Of 40 candidate hops, 22 were followed to a saddle, and 1 of those proved to be several hops in a row. As the potential relaxes them, without DFT, the hops that it followed to a saddle cross the crystal along b at 1.61 eV, which is at best an upper limit. That figure doesn't count as a value. Halfway along, and roughly relaxed by the potential in the smaller cell, one hop whose saddle wasn't reached lies at 0.17 eV. The search broke down there, so that is no result. Its band had its highest image at 12.09 eV when given up, which is no result either. The search was then repeated with PET-OMat as the potential. As the potential relaxes them, without DFT, the hops that it followed to a saddle cross the crystal along b at 1.47 eV, which is at best an upper limit. That figure doesn't count as a value. Halfway along, and roughly relaxed by the potential in the smaller cell, one hop whose saddle wasn't reached lies at 0.06 eV. The search broke down there, so that is no result. Its band had its highest image at 18.75 eV when given up, which is no result either. Every barrier, place, length and energy here, but the perfect crystal's, comes from structures that the learned potential relaxed and DFT didn't. Fixed settings of the search for hops, unless a run says otherwise: BFGS relaxes the defect's forms to 0.015 eV/Å or for 150 steps, whichever comes first. A band starts with 5 to 9 images between its ends, and has springs of 1 eV/Å² and the improved tangent. FIRE moves it to 0.3 eV/Å or for 25 steps, and then, with its top image climbing and looser limits for the others, to 0.04 eV/Å or for 80 steps. A band that passes a resting place is split there. A top image that hasn't settled is then moved on its own, by BFGS. A hop is given up if its ends relax to other places, if over 0.12 eV/Å is left on its top image, or if an atom jumps over 2.2 Å between images. In a larger cell BFGS relaxes each form and saddle to 0.01 eV/Å or for 110 steps, with a saddle kept from moving along its band. Any band still running 120 minutes into the search is stopped, and so is any relaxation at 180 minutes. Within one search, any second potential only recalculates the energies, with no atom moved, and its figures aren't given here.", "In hindsight, the atoms don't move in step in the hops whose moves are 2.37 and 2.37 Å; and 2.32 and 2.32 Å; and 2.38 and 2.15 Å; and 2.32 and 2.25 Å; and 2.42 and 2.37 Å, though they're said to move together. At the top of each path, at least one of them has under a third of the fastest one's pace, for the length of its move."]}, "run_times": {"this_calculation": ["The learned potential PET-MAD, relaxations and nudged elastic bands for an interstitial's hops (65 atoms, at least 22 paths, minima and saddles relaxed again with 321 atoms): 96 min on 16 vCPUs (AMD EPYC).", "The learned potential PET-OMat, relaxations and nudged elastic bands for an interstitial's hops (65 atoms, at least 23 paths, minima and saddles relaxed again with 321 atoms): 38 min on 16 vCPUs (AMD EPYC).", "Together these used 36 vCPU-hours."]}}